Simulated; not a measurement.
{"molecule": "Cr(CO)4(PMe3)", "what": "How tetracarbonyl(trimethylphosphine)chromium ionises, takes up an electron and breaks into ions, in the gas", "formula": "C7H9CrO4P", "ligands": {"CO": "carbonyl", "PMe3": "trimethylphosphine"}, "about": "Each species is calculated as one molecule in vacuum, in its lowest form found. Molecules are chosen to fill series, and some have never been made.", "series": ["The ions of M(CO)4(PMe3), in the gas", "The ions of Cr(CO)4L (L neutral), in the gas", "Ions by the loss of CO from M(CO)4(PMe3), in the gas", "Ions by the loss of CO from Cr(CO)4L (L neutral), in the gas", "Ions by the loss of PMe3 from M(CO)4(PMe3), in the gas", "Ions by the loss of L from Cr(CO)4L (L neutral), in the gas"], "method": {"program": "PySCF 2.15.1, with density fitting. Our own code converges most of its orbitals, by direct minimisation, moves the atoms, and does some of its sums in a faster order.", "structures": "Relaxed in ωB97X-D3(BJ) and def2-TZVP (def2-SVP on C and H past 12 atoms), with core potentials beyond Kr, and with diffuse s and p functions for an anion. Differences of its forces gave the harmonic vibrations. Hirshfeld's charges and spins rest on spherical, spin-restricted Hartree–Fock atoms in their ground configurations, with fractional fillings.", "search": "A neutral's shapes, conformers and spins were searched with the learned potential OrbMol-v2, and then with DFT. Each ion was relaxed in its likely spins, first in def2-SVP, from the neutral's structure, from forms that the potential proposed and, with up to 8 atoms, from stretched and bent ones. It's the lowest form that any start reached, even if its bonds changed. Other isomers weren't searched for, and may lie lower.", "energies": "Differences of single points on those structures, with all electrons and scalar relativity (X2C), in x2c-TZVPPall with diffuse s, p and d functions (on H, x2c-TZVPall with a diffuse s). Each electronic state is the lowest found in ωB97X-D3(BJ), and the other methods start from it. Open shells are unrestricted, and so is a singlet where that was found to lower it. The main method is ωB97M-V, whose VV10 term is added after convergence, and B2GP-PLYP is a double hybrid. Each species has the spin that is lowest in ωB97M-V, unless all three other functionals put another lower. PBE0, and r²SCAN more so, tend to spread a hole or an extra electron too widely, which makes such ions too stable. An anion counts only if it holds its electron, in ωB97M-V and at its own structure, since the energy of one that doesn't depends on the basis.", "shared_terms": "Every method's value includes the same spin–orbit shift, from two-component X2C with Boettger's screening, in a split-valence basis, with 30% exact and 70% non-collinear Slater exchange, whose spin part is scaled where a transition metal's spin would otherwise change. In tests that scaling itself lowered a state by up to 0.14 eV (2% of an ionisation energy), and which states had it isn't recorded. The shift can also miss much of a degenerate level's lowering, which matters most in small radicals of heavy metals. Adiabatic values and thresholds are for 0 K, with the same unscaled zero-point energies. Vertical ones have none. An affinity is positive where the anion lies below the neutral.", "neutrals_whose_search_was_refined_in_PBE0-D3(BJ)_in_dft": ["Cr(CO)4(PMe3)", "CO", "Cr(CO)4", "PMe3"]}, "checks_against_measurements": ["On 24 measured vertical ionisation energies of transition metals' compounds (d⁰ and d¹⁰ halides and oxides, metallocenes and two carbonyls), ωB97M-V is off by a mean of 0.22 eV (2.3%), which passes the limit of 5% that was set beforehand, as do its trends. It had no case like this one, so this counts as unchecked.", "On 23 measured adiabatic ionisation energies of transition metals' compounds (small oxides, carbonyls, Cp compounds and three monofluorides), ωB97M-V is off by a mean of 0.22 eV (2.9%), which passes the limit of 5% that was set beforehand, as do its trends. It had no case like this one, so this counts as unchecked.", "On 36 measured adiabatic electron affinities of transition metals' compounds (mostly oxides and carbonyls, with only two halides), ωB97M-V is off by a mean of 0.20 eV (9.8%), which passes the limit of 12% that was set beforehand, as do its trends. It had no case like this one, so this counts as unchecked.", "On 14 measured vertical detachment energies (two thirds of them of metal halides' closed-shell anions), ωB97M-V is off by a mean of 0.13 eV (2.7%), but that is too few to judge. It gave no value for 1 more. Its mean signed error is -2.0%, and its largest is 0.22 eV. Its differences between related molecules are 17% off, and 5 of the 5 that are clearly not zero have the right sign. The other methods' mean errors are PBE0-D3(BJ) 11.1% on 14, r²SCAN-D4 15.0% on 14, B2GP-PLYP-D3(BJ) 5.4% on 14, CCSD(T) 1.2% on 14.", "On 16 measured thresholds of dissociative ionisation (of halomethanes, three hydrides and three carbonyls), ωB97M-V is off by a mean of 0.25 eV (2.1%), which passes the limit of 3% that was set beforehand, as do its trends. It had no case like this one, so this counts as unchecked.", "Vertical affinities and the other thresholds have no check of their own."], "check_of_the_search": "120 of these molecules, of up to 25 atoms, were drawn at random and calculated again from other starts, with twice the search. Of 63 main-group ones, 59 kept their ionisation energies and adiabatic affinity within 0.05 eV (about 0.5% of an ionisation energy), and in 1 a value changed by over 0.2 eV or only one search found the ion. Of 57 with a transition metal, 54 kept their ionisation energies and adiabatic affinity within 0.05 eV (about 0.5% of an ionisation energy), and in none a value changed by over 0.2 eV or only one search found the ion.", "check_in_a_second_code": "Psi4 1.11 repeated ωB97M-V's single points for 56 small molecules drawn at random, from its own first guess and with no search for the electronic state. Of 99 adiabatic ionisation energies and affinities, 88 agree within 0.02 eV (about 0.2% of an ionisation energy, or 1% of an affinity), and 9 differ by over 0.1 eV. In 8 of those Psi4's total energies are the higher, as they would be if it stopped in a higher state. The median difference is 0.3 meV. ", "doubts": ["Some of these results are doubtful; see the notes after them."], "ionisation": {"vertical_ionisation_energy": {"eV": {"ωB97M-V": 7.0, "PBE0-D3(BJ)": 7.19, "r²SCAN-D4": 7.39, "B2GP-PLYP-D3(BJ)": 8.11}, "agreement": "They agree on its sign, and span 1.11 eV (16% of ωB97M-V's).", "of_which_eV": {"spin–orbit": 0.0}}, "adiabatic_ionisation_energy": {"eV": {"ωB97M-V": 6.47, "PBE0-D3(BJ)": 6.84, "r²SCAN-D4": 7.35, "B2GP-PLYP-D3(BJ)": 8.39}, "agreement": "They agree on its sign, and span 1.92 eV (30% of ωB97M-V's).", "of_which_eV": {"zero-point": -0.07, "spin–orbit": 0.0}}, "the_ion's_relaxation_from_the_neutral's_structure_in_ωB97M-V_eV": -0.46, "the_orbital_that_is_emptied_in_ωB97M-V": {"percent_on": {"Cr 3d": 74, "O 2p": 14, "C 2p": 10}, "rms_radius_Å": 1.6, "without_that_electron_it_is_a": "doublet"}}, "attachment": {"vertical_electron_affinity": {"eV": {"ωB97M-V": 1.08, "PBE0-D3(BJ)": 1.29, "r²SCAN-D4": 1.42, "B2GP-PLYP-D3(BJ)": 0.39}, "agreement": "They agree on its sign, and span 1.03 eV (95% of ωB97M-V's).", "of_which_eV": {"spin–orbit": 0.0}}, "adiabatic_electron_affinity": {"eV": {"ωB97M-V": 1.34, "PBE0-D3(BJ)": 1.59, "r²SCAN-D4": 1.78, "B2GP-PLYP-D3(BJ)": 1.23}, "agreement": "They agree on its sign, and span 0.55 eV (41% of ωB97M-V's).", "of_which_eV": {"zero-point": 0.04, "spin–orbit": 0.0}}, "anion's_vertical_detachment_energy": {"eV": {"ωB97M-V": 1.79, "PBE0-D3(BJ)": 1.99, "r²SCAN-D4": 2.1, "B2GP-PLYP-D3(BJ)": 1.62}, "agreement": "They agree on its sign, and span 0.48 eV (27% of ωB97M-V's).", "of_which_eV": {"spin–orbit": 0.0}}, "the_ion's_relaxation_from_the_neutral's_structure_in_ωB97M-V_eV": -0.23, "the_extra_electron's_orbital_in_the_relaxed_anion_in_ωB97M-V": {"percent_on": {"C 2p": 36, "Cr 3d": 33, "O 2p": 16, "beyond the free atoms' filled and partly filled shells": 6}, "rms_radius_Å": 2.0, "without_that_electron_it_is_a": "singlet"}}, "breaking": {"a_threshold_is": "The least energy that an electron has to bring, for two parts at rest in their lowest forms. An ion can appear later than that, since no barrier or rate of breaking is calculated, and attachment happens only at the molecule's resonances, which aren't calculated either. A negative threshold means that the step gives out energy. To break a bond into neutrals or an ion pair, an electron usually has to excite the molecule first, which can take several eV more than the energy given. Only the breaks that are listed were calculated, and another, such as one within a ligand or the loss of H2 or HX, may need less.", "breaks": [{"parts": [{"species": "Cr(CO)3(PMe3)", "name": "tricarbonyl(trimethylphosphine)chromium", "spins": {"Cr(CO)3(PMe3)": "singlet", "Cr(CO)3(PMe3)⁺": "sextet", "Cr(CO)3(PMe3)⁻": "doublet"}, "in_ωB97M-V_eV": {"adiabatic ionisation energy": 5.42, "adiabatic electron affinity": 0.8}}, {"species": "CO", "name": "carbon monoxide", "spins": {"CO": "singlet", "CO⁺": "doublet"}, "in_ωB97M-V_eV": {"adiabatic ionisation energy": 14.21}, "notes": ["No form of CO⁻ was found that holds its electron and lies less than 1 eV above CO, in ωB97X-D3(BJ) and without zero-point energy."]}], "thresholds": [{"bond dissociation energy at 0 K": "Cr(CO)4(PMe3) → Cr(CO)3(PMe3) + CO", "eV": {"ωB97M-V": 1.61, "PBE0-D3(BJ)": 1.89, "r²SCAN-D4": 1.99, "B2GP-PLYP-D3(BJ)": 1.94}, "agreement": "They agree on its sign, and span 0.38 eV (24% of ωB97M-V's).", "of_which_eV": {"zero-point": -0.1, "spin–orbit": 0.0}}, {"dissociative ionisation": "e⁻ + Cr(CO)4(PMe3) → Cr(CO)3(PMe3)⁺ + CO + 2 e⁻", "eV": {"ωB97M-V": 7.04, "PBE0-D3(BJ)": 7.8, "r²SCAN-D4": 8.61, "B2GP-PLYP-D3(BJ)": 9.12}, "agreement": "They agree on its sign, and span 2.08 eV (30% of ωB97M-V's).", "of_which_eV": {"zero-point": -0.22, "spin–orbit": 0.0}, "dissociation_energy_of_Cr(CO)4(PMe3)⁺_into_these_in_ωB97M-V_eV": 0.57}, {"dissociative ionisation": "e⁻ + Cr(CO)4(PMe3) → Cr(CO)3(PMe3) + CO⁺ + 2 e⁻", "eV": {"ωB97M-V": 15.83, "PBE0-D3(BJ)": 15.86, "r²SCAN-D4": 15.82, "B2GP-PLYP-D3(BJ)": 15.97}, "agreement": "They agree on its sign, and span 0.15 eV (1% of ωB97M-V's).", "of_which_eV": {"zero-point": -0.1, "spin–orbit": 0.0}, "dissociation_energy_of_Cr(CO)4(PMe3)⁺_into_these_in_ωB97M-V_eV": 9.36}, {"dissociative attachment": "e⁻ + Cr(CO)4(PMe3) → Cr(CO)3(PMe3)⁻ + CO", "eV": {"ωB97M-V": 0.81, "PBE0-D3(BJ)": 0.87, "r²SCAN-D4": 0.77, "B2GP-PLYP-D3(BJ)": 1.23}, "agreement": "They agree on its sign, and span 0.46 eV (57% of ωB97M-V's).", "of_which_eV": {"zero-point": -0.15, "spin–orbit": 0.0}, "dissociation_energy_of_Cr(CO)4(PMe3)⁻_into_these_in_ωB97M-V_eV": 2.15}, {"ion pair": "e⁻ + Cr(CO)4(PMe3) → Cr(CO)3(PMe3)⁻ + CO⁺ + e⁻", "eV": {"ωB97M-V": 15.02, "PBE0-D3(BJ)": 14.85, "r²SCAN-D4": 14.6, "B2GP-PLYP-D3(BJ)": 15.26}, "agreement": "They agree on its sign, and span 0.66 eV (4% of ωB97M-V's).", "of_which_eV": {"zero-point": -0.14, "spin–orbit": 0.0}}]}, {"parts": [{"species": "Cr(CO)4", "name": "tetracarbonylchromium", "spins": {"Cr(CO)4": "singlet", "Cr(CO)4⁺": "sextet", "Cr(CO)4⁻": "doublet"}, "in_ωB97M-V_eV": {"adiabatic ionisation energy": 6.25, "adiabatic electron affinity": 1.51}}, {"species": "PMe3", "name": "trimethylphosphine", "spins": {"PMe3": "singlet", "PMe3⁺": "doublet"}, "in_ωB97M-V_eV": {"adiabatic ionisation energy": 7.79}, "notes": ["No form of PMe3⁻ was found that holds its electron and lies less than 1 eV above PMe3, in ωB97X-D3(BJ) and without zero-point energy."]}], "thresholds": [{"bond dissociation energy at 0 K": "Cr(CO)4(PMe3) → Cr(CO)4 + PMe3", "eV": {"ωB97M-V": 1.81, "PBE0-D3(BJ)": 2.03, "r²SCAN-D4": 2.04, "B2GP-PLYP-D3(BJ)": 2.31}, "agreement": "They agree on its sign, and span 0.50 eV (28% of ωB97M-V's).", "of_which_eV": {"zero-point": -0.08, "spin–orbit": 0.0}}, {"dissociative ionisation": "e⁻ + Cr(CO)4(PMe3) → Cr(CO)4⁺ + PMe3 + 2 e⁻", "eV": {"ωB97M-V": 8.07, "PBE0-D3(BJ)": 8.93, "r²SCAN-D4": 9.73, "B2GP-PLYP-D3(BJ)": 10.21}, "agreement": "They agree on its sign, and span 2.14 eV (27% of ωB97M-V's).", "of_which_eV": {"zero-point": -0.22, "spin–orbit": 0.0}, "dissociation_energy_of_Cr(CO)4(PMe3)⁺_into_these_in_ωB97M-V_eV": 1.6}, {"dissociative ionisation": "e⁻ + Cr(CO)4(PMe3) → Cr(CO)4 + PMe3⁺ + 2 e⁻", "eV": {"ωB97M-V": 9.6, "PBE0-D3(BJ)": 9.61, "r²SCAN-D4": 9.55, "B2GP-PLYP-D3(BJ)": 9.99}, "agreement": "They agree on its sign, and span 0.44 eV (5% of ωB97M-V's).", "of_which_eV": {"zero-point": -0.09, "spin–orbit": 0.0}, "dissociation_energy_of_Cr(CO)4(PMe3)⁺_into_these_in_ωB97M-V_eV": 3.14}, {"dissociative attachment": "e⁻ + Cr(CO)4(PMe3) → Cr(CO)4⁻ + PMe3", "eV": {"ωB97M-V": 0.3, "PBE0-D3(BJ)": 0.22, "r²SCAN-D4": 0.02, "B2GP-PLYP-D3(BJ)": 0.58}, "agreement": "They leave its sign open, as one is within 0.05 eV of zero, and span 0.56 eV (187% of ωB97M-V's).", "of_which_eV": {"zero-point": -0.11, "spin–orbit": 0.0}, "dissociation_energy_of_Cr(CO)4(PMe3)⁻_into_these_in_ωB97M-V_eV": 1.65}, {"ion pair": "e⁻ + Cr(CO)4(PMe3) → Cr(CO)4⁻ + PMe3⁺ + e⁻", "eV": {"ωB97M-V": 8.09, "PBE0-D3(BJ)": 7.8, "r²SCAN-D4": 7.54, "B2GP-PLYP-D3(BJ)": 8.26}, "agreement": "They agree on its sign, and span 0.72 eV (9% of ωB97M-V's).", "of_which_eV": {"zero-point": -0.12, "spin–orbit": 0.0}}]}], "notes": ["In ωB97M-V the lowest dissociative ionisation here is e⁻ + Cr(CO)4(PMe3) → Cr(CO)3(PMe3)⁺ + CO + 2 e⁻, at 7.04 eV. It's the lowest in the other methods too.", "In ωB97M-V the lowest dissociative attachment here is e⁻ + Cr(CO)4(PMe3) → Cr(CO)4⁻ + PMe3, at 0.30 eV. It's the lowest in the other methods too."]}, "structures": [{"species": "Cr(CO)4(PMe3)", "spin": "singlet", "in_ωB97X-D3(BJ)": {"parts": [{"part": "Cr", "count": 1, "Hirshfeld_charge_e": 0.21}, {"part": "CO", "count": 2, "distances_Å": {"Cr–C": 1.893}, "Hirshfeld_charge_e": -0.09}, {"part": "CO", "count": 1, "distances_Å": {"Cr–C": 1.824}, "Hirshfeld_charge_e": -0.16}, {"part": "CO", "count": 1, "distances_Å": {"Cr–C": 1.875}, "Hirshfeld_charge_e": -0.12}, {"part": "PMe3", "count": 1, "distances_Å": {"Cr–P": 2.324}, "Hirshfeld_charge_e": 0.25}], "angles_degrees": {"C–Cr–C": [90, 92, 179], "C–Cr–P": [90, 178]}, "zero_point_energy_eV": 4.086, "atoms_Å": "Cr 0.000 0.000 0.000; C -1.892 -0.028 0.042; O -3.039 0.000 0.019; C -0.060 1.235 -1.341; O -0.100 2.055 -2.155; C 0.006 -1.420 -1.224; O 0.008 -2.250 -2.018; C 1.892 0.060 -0.045; O 3.034 0.142 -0.119; C 0.013 1.182 3.328; P -0.006 1.705 1.579; C 1.391 2.869 1.500; C -1.434 2.833 1.519; H 0.008 2.047 4.008; H 0.913 0.580 3.522; H -0.870 0.559 3.535; H 2.333 2.331 1.677; H 1.434 3.308 0.492; H 1.288 3.675 2.242; H -1.341 3.640 2.261; H -1.502 3.271 0.513; H -2.360 2.270 1.709"}}, {"species": "Cr(CO)4(PMe3)⁺", "spin": "quartet", "⟨S²⟩_in_ωB97M-V": 3.82, "spins_relaxed": ["doublet", "quartet"], "electronic_energies_of_other_low_spins_over_this_one_eV": {"doublet": {"ωB97M-V": 0.05, "PBE0-D3(BJ)": 0.01, "r²SCAN-D4": -0.2, "B2GP-PLYP-D3(BJ)": -0.46}}, "starts_relaxed": {"by the learned potential": 62, "by DFT": 6}, "in_ωB97X-D3(BJ)": {"parts": [{"part": "Cr", "count": 1, "Hirshfeld_charge_e": 0.27, "Hirshfeld_spin": 2.56}, {"part": "CO", "count": 4, "distances_Å": {"Cr–C": 2.004}, "Hirshfeld_charge_e": 0.08, "Hirshfeld_spin": 0.09}, {"part": "PMe3", "count": 1, "distances_Å": {"Cr–P": 2.46}, "Hirshfeld_charge_e": 0.42, "Hirshfeld_spin": 0.08}], "angles_degrees": {"C–Cr–C": [89, 163, 166], "C–Cr–P": [96, 98, 99]}, "zero_point_energy_eV": 4.012, "atoms_Å": "Cr 0.000 0.000 0.000; C 0.628 1.847 0.457; O 0.930 2.897 0.746; C -0.721 0.714 -1.730; O -1.177 1.123 -2.680; C -0.208 -1.859 -0.726; O -0.375 -2.910 -1.107; C 1.217 -0.726 1.420; O 1.858 -1.137 2.256; C -1.812 0.265 3.095; P -2.081 0.089 1.309; C -3.139 -1.375 1.145; C -3.155 1.484 0.869; H -1.245 -0.597 3.476; H -1.237 1.180 3.299; H -2.773 0.322 3.627; H -4.050 -1.264 1.752; H -2.595 -2.270 1.481; H -3.427 -1.514 0.093; H -4.061 1.486 1.494; H -3.453 1.410 -0.187; H -2.619 2.433 1.016"}}, {"species": "Cr(CO)4(PMe3)⁻", "spin": "doublet", "⟨S²⟩_in_ωB97M-V": 0.77, "spins_relaxed": ["doublet", "quartet"], "starts_relaxed": {"by the learned potential": 25, "by DFT": 4}, "in_ωB97X-D3(BJ)": {"parts": [{"part": "Cr", "count": 1, "Hirshfeld_charge_e": 0.09, "Hirshfeld_spin": 0.39}, {"part": "CO", "count": 2, "distances_Å": {"Cr–C": 1.86}, "Hirshfeld_charge_e": -0.29, "Hirshfeld_spin": 0.24}, {"part": "CO", "count": 1, "distances_Å": {"Cr–C": 1.8}, "Hirshfeld_charge_e": -0.32, "Hirshfeld_spin": -0.03}, {"part": "CO", "count": 1, "distances_Å": {"Cr–C": 1.849}, "Hirshfeld_charge_e": -0.25, "Hirshfeld_spin": 0.08}, {"part": "PMe3", "count": 1, "distances_Å": {"Cr–P": 2.256}, "Hirshfeld_charge_e": 0.06, "Hirshfeld_spin": 0.07}], "angles_degrees": {"C–Cr–C": [91, 92, 102, 155], "C–Cr–P": [87, 88, 179]}, "zero_point_energy_eV": 4.051, "atoms_Å": "Cr 0.000 0.000 0.000; C -1.806 -0.271 0.354; O -2.943 -0.412 0.589; C -0.052 1.313 -1.230; O -0.085 2.192 -2.008; C 0.002 -1.297 -1.318; O 0.002 -2.072 -2.188; C 1.828 -0.194 0.286; O 2.978 -0.286 0.478; C 0.029 1.157 3.352; P -0.006 1.617 1.573; C 1.377 2.819 1.519; C -1.433 2.766 1.560; H 0.022 2.036 4.019; H 0.932 0.558 3.541; H -0.846 0.525 3.567; H 2.326 2.278 1.649; H 1.389 3.284 0.522; H 1.286 3.599 2.291; H -1.349 3.550 2.331; H -1.492 3.231 0.565; H -2.357 2.190 1.718"}}], "notes_on_the_results": {"doubts": ["ωB97M-V lies 0.86 eV outside the other functionals' range for e⁻ + Cr(CO)4(PMe3) → Cr(CO)4⁺ + PMe3 + 2 e⁻ (and over 0.3 eV for the adiabatic ionisation energy and 1 more threshold), so the main value is unsure. In smaller compounds of transition metals where it did so, CCSD(T) usually lay towards the others.", "The double hybrid lies 1.04 eV outside the other functionals' range for the adiabatic ionisation energy (and over 0.6 eV for the vertical electron affinity and the vertical ionisation energy). Either side may be wrong, as where one determinant describes a species badly.", "The methods disagree on the spin of Cr(CO)4(PMe3)⁺: the doublet is lower in r²SCAN-D4 and B2GP-PLYP-D3(BJ), by up to 0.46 eV. The relaxed Cr(CO)4(PMe3)⁺ is taken as the quartet in every method.", "In the reference determinant of B2GP-PLYP-D3(BJ), Cr(CO)4(PMe3)⁺ is a mixture of spins (⟨S²⟩ is 4.06, against 3.75 for a pure quartet), which makes B2GP-PLYP-D3(BJ) less sure.", "In the reference determinant of B2GP-PLYP-D3(BJ), Cr(CO)4(PMe3)⁻ is a mixture of spins (⟨S²⟩ is 1.05, against 0.75 for a pure doublet), which makes B2GP-PLYP-D3(BJ) less sure.", "The methods disagree on the spin of Cr(CO)3(PMe3)⁺: the quartet is lower in PBE0-D3(BJ) and r²SCAN-D4, by up to 0.21 eV. The relaxed Cr(CO)3(PMe3)⁺ is taken as the sextet in every method.", "The quartet of Cr(CO)3(PMe3)⁻ lies too close to its doublet to be sure of its spin.", "In the reference determinant of B2GP-PLYP-D3(BJ), Cr(CO)3(PMe3)⁻ is a mixture of spins (⟨S²⟩ is 1.26, against 0.75 for a pure doublet), which makes B2GP-PLYP-D3(BJ) less sure.", "The methods disagree on the spin of Cr(CO)4⁺: the quartet is lower in PBE0-D3(BJ) and r²SCAN-D4, by up to 0.15 eV. The relaxed Cr(CO)4⁺ is taken as the sextet in every method.", "In the reference determinant of B2GP-PLYP-D3(BJ), Cr(CO)4⁻ is a mixture of spins (⟨S²⟩ is 0.96, against 0.75 for a pure doublet), which makes B2GP-PLYP-D3(BJ) less sure.", "In the reference determinant of B2GP-PLYP-D3(BJ), Cr(CO)4(PMe3)⁻ at the neutral's structure is a mixture of spins (⟨S²⟩ is 1.27, against 0.75 for a pure doublet), which makes B2GP-PLYP-D3(BJ) less sure.", "In B2GP-PLYP-D3(BJ) the adiabatic ionisation energy is above the vertical one, by up to 0.36 eV in electronic energy, which a method's own lowest structures and states couldn't give. These are single points on ωB97X-D3(BJ)'s, so at least one of the two values is poor there."]}, "run_times": ["ωB97X-D3(BJ) relaxations of a neutral species, with its vibrations, and its single points in four functionals and with spin–orbit coupling, and its ions at that structure, its Hartree–Fock orbitals and its dipole in small fields, in PySCF, 2 runs (20 to 22 atoms): 2,644 to 4,972 s each on 16 vCPUs (Intel Xeon).", "search over the ions' shapes, conformers and spins, with the learned potential OrbMol-v2, 4 runs (9 to 22 atoms): 29 to 226 s each on 4 vCPUs (AMD EPYC, Intel Xeon).", "ωB97X-D3(BJ) relaxations of a cation, with its vibrations, and its single points in four functionals and with spin–orbit coupling, in PySCF, 2 runs (20 to 22 atoms): 2,617 to 3,033 s each on 16 vCPUs (AMD EPYC, Intel Xeon).", "ωB97X-D3(BJ) relaxations of an anion, with its vibrations, and its single points in four functionals and with spin–orbit coupling, in PySCF, 2 runs (20 to 22 atoms): 3,657 to 4,936 s each on 16 vCPUs (AMD EPYC).", "search over shapes, conformers and spins, with the learned potential OrbMol-v2 (20 atoms): 144 s on 4 vCPUs (AMD EPYC).", "ωB97X-D3(BJ) relaxations of a neutral species, with its vibrations, and its single points in four functionals and with spin–orbit coupling, and its ions at that structure, its Hartree–Fock orbitals and its dipole in small fields, in PySCF, 2 runs (2 to 13 atoms): 21 to 248 s each on 4 vCPUs (AMD EPYC).", "ωB97X-D3(BJ) relaxations of a cation, with its vibrations, and its single points in four functionals and with spin–orbit coupling, in PySCF, 2 runs (2 to 13 atoms): 26 to 298 s each on 4 vCPUs (AMD EPYC).", "ωB97X-D3(BJ) relaxations of an anion, in PySCF, 2 runs (2 to 13 atoms): 14 to 48 s each on 4 vCPUs (AMD EPYC).", "ωB97X-D3(BJ) relaxations of a neutral species, with its vibrations, and its single points in four functionals and with spin–orbit coupling, and its ions at that structure, its Hartree–Fock orbitals and its dipole in small fields, in PySCF (9 atoms): 1,621 s on 8 vCPUs (AMD EPYC).", "ωB97X-D3(BJ) relaxations of a cation, with its vibrations, and its single points in four functionals and with spin–orbit coupling, in PySCF (9 atoms): 1,890 s on 8 vCPUs (AMD EPYC).", "ωB97X-D3(BJ) relaxations of an anion, with its vibrations, and its single points in four functionals and with spin–orbit coupling, in PySCF (9 atoms): 2,830 s on 8 vCPUs (AMD EPYC)."]}